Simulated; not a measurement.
{"formula": "LiAl2SbO6", "space_group": "R3", "property": "spin–orbit splittings at the band edges", "method": {"name": "r²SCAN with spin–orbit coupling", "program": "dft", "known_error": "In our tests on 11 semiconductors with no atom heavier than tellurium, r²SCAN's split-off energies were typically 5% under the measured ones (in Carrier and Wei, arXiv:cond-mat/0403409), while its gaps are usually too narrow, and its spin splittings have had only one test against measurement (Sakano et al., arXiv:1205.3005)."}, "notes": ["The bands, and so the gap, were made self-consistent with spin–orbit coupling, with no atom moved.", "Coordinates of k are in the reciprocal axes of the conventional cell.", "The remaining notes are on the crystal's structure and ground state.", "The gap in r²SCAN is typically 20 to 30% too narrow, by our tests."], "structure": {"cell": {"a": 4.957, "c": 13.417}, "sites": [["Li", "3a", 0, 0, 0], ["Al", "3a", 0, 0, 0.217], ["Al", "3a", 0, 0, 0.7165], ["Sb", "3a", 0, 0, 0.5143], ["O", "9b", 0.0316, 0.3443, 0.7867], ["O", "9b", 0.058, 0.7057, 0.2829]], "relaxed_in": "r²SCAN", "starting_structure": "a calculated one from the Alexandria database"}, "values": {"r²SCAN_gap_without_the_coupling_eV": 4.03, "r²SCAN_gap_with_the_coupling_eV": 4.03, "valence_top_at": "near k = (0.17, 0.11, 0.11)", "conduction_bottom_at": "Γ", "valence_spin_splitting_meV": 6, "conduction_spin_splitting_meV": 0, "conduction_spin_splitting_coefficient_α_eV_Å": "under 0.05"}, "ground_state": {"method": "r²SCAN", "program": "dft", "energy_above_hull_meV_per_atom": 71, "magnetic_order": "none"}, "notes_on_the_results": {"notes": ["Without the coupling, neither edge is a threefold level that lies clear of the other bands, so no split-off energy is given.", "Spins at the valence edge: the band's two branches lie 6.2 meV apart. The edge is a valley away from the k-points at which time reversal makes them meet, so it has no linear coefficient.", "Spins at the conduction edge: the band's two branches lie within 1 meV of each other. Near Γ they have no splitting that is linear in k, or one with a coefficient under 0.05 eV Å. The fit gives about 0.035, which is too small to be resolved here."]}, "run_times": {"this_property": ["r²SCAN+SOC single point with band energies (10 atoms, 100 k-points, with a search for the band edges over many further k-points): 5 s on 16 vCPUs (AMD EPYC)."]}}